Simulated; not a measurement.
{"formula": "Ag3ReCl7", "space_group": "Cm", "property": "effective masses", "method": {"name": "r²SCAN+rVV10 without spin–orbit coupling or phonons, as the bare bands' conductivity masses, averaged over each edge's carriers at 300 K", "program": "The DFT code and BoltzTraP2 26.3.1", "known_error": "We have no test on magnets or on bands as narrow as its holes', whose masses depend strongly on the functional, and whose real carriers often hop as small polarons."}, "notes": ["A carrier's mass is the harmonic mean over directions.", "The distance to the next band is the least at one k-point, among the states within 0.1 eV of the edge.", "The masses are averaged over magnetic domains.", "Spin–orbit coupling on its heavy atoms can change the masses markedly.", "The moments are held in their order, which a real crystal may have lost at 300 K. Another order, even of nearly the same energy, can halve or double a heavy mass.", "The remaining notes are on the crystal's structure and ground state.", "Without a U, the gap in r²SCAN+rVV10 of a compound with moments on an open d shell can be several times too narrow.", "With spin–orbit coupling a gap in r²SCAN+rVV10 is usually too narrow, so it needn't be nearer the real one than the gap without.", "The magnetic orders were compared without spin–orbit coupling, which is strong on Re, and can change which is lowest.", "r²SCAN+rVV10 can choose the wrong magnetic order, or give one to a crystal that really has none."], "caution": "Some of these results are doubtful; see the notes after them.", "structure": {"cell": {"a": 11.182, "b": 7.059, "c": 7.835, "beta": 121.66}, "sites": [["Ag", "2a", 0, 0, 0], ["Ag", "4b", -0.0482, 0.205, 0.4196], ["Re", "2a", 0.6024, 0, -0.1057], ["Cl", "2a", 0.1203, 0, 0.3684], ["Cl", "2a", 0.5772, 0, 0.167], ["Cl", "2a", 0.6293, 0, 0.6119], ["Cl", "4b", -0.0748, 0.2623, 0.7262], ["Cl", "4b", 0.2712, 0.2572, 0.038]], "relaxed_in": "r²SCAN+rVV10", "starting_structure": "a calculated one from the Alexandria database"}, "values": {"electron_mass_mₑ": 2.6, "electron_masses_by_direction_mₑ": {"at 20° from the normal to the ab plane": 1.3, "along b": 4.1, "at 20° from a": 6.0}, "electron_density_of_states_mass_mₑ": 3.0, "effective_density_of_conduction_states_at_300_K_per_cm3": 1.3e+20, "distance_to_the_next_conduction_band_of_its_spin_eV": 0.07, "hole_mass_mₑ": 4.2, "hole_masses_by_direction_mₑ": {"at 18° from the normal to the bc plane": 2.6, "along b": 3.8, "at 18° from c": 15}, "hole_density_of_states_mass_mₑ": 6.0, "effective_density_of_valence_states_at_300_K_per_cm3": 3.7e+20, "distance_to_the_next_valence_band_of_its_spin_eV": 0.01}, "ground_state": {"method": "r²SCAN+rVV10", "program": "dft", "energy_above_hull_meV_per_atom": 55, "magnetic_order": "antiferromagnetic"}, "notes_on_the_results": {"notes": ["The gap of these bands, 1.58 eV, is well under HSE06's, 2.64, so their edges may be other states than the real ones, or have other shapes.", "The magnetic cell is twice as large as the crystal's primitive cell. That folds the bands, so the next band can be the same one, brought from another wavevector.", "The remaining notes are on the crystal's structure and ground state.", "The crystal's relaxation moved far from the starting structure."]}, "run_times": {"this_property": ["r²SCAN+rVV10 single point with band energies, 8 runs (22 atoms, 90 k-points, spin-polarised): from 99 s (bands at 1 k-point) to 5.5 min (bands at 160 k-points) on 16 vCPUs, summing to 29 min.", "BoltzTraP2, band interpolation and Boltzmann transport (22 atoms, 16 bands, 579 irreducible k-points): 12 s on 4 vCPUs (AMD EPYC).", "Together these used 7.8 vCPU-hours."]}}